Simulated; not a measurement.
{"property": "XPS core-level shifts at a defect", "host": "monoclinic ZrO₂", "formula": "ZrO2", "space_group": "P2_1/c", "defect": "C on a site of O next to C on a site of O", "symbol": "C_O–C_O(0)", "charge": 0, "series": ["Core-level shifts of C in monoclinic ZrO₂", "Core-level shifts of the host's atoms around a guest on a site of O next to C on a site of O in monoclinic ZrO₂"], "method": "Every value is calculated by DFT, and not measured, in the plane-wave PAW program VASP 6.6.1. The cell has 144 sites, on a lattice from r²SCAN in our DFT code, with one mean-value k-point, a cutoff of 410 eV and the PAW files C, O and Zr_sv. The start is the lowest state of this charge in an earlier search of many sites, shapes and spins, in r²SCAN and HSE06. Its relaxation is in the meta-GGA r²SCAN, as a closed shell. That state's bonds, charges and core levels are used to choose at most three atoms, within 5.5 Å of the defect. On that structure, r²SCAN, the screened hybrid HSE06 and the GGA PBEsol give each one's binding energy as the difference of two total energies (ΔSCF), without and with a whole core hole. Its electron leaves the cell, the valence electrons relax, and the atoms and the other core electrons are held. The hole has no spin, and there is no spin–orbit coupling. Such an energy holds a constant of the PAW file, so only its shift is given, from a reference in the same supercell. Our own code aligns each cell with the perfect one by its far atoms' core levels, and takes out the potential of a charged defect's images, as Kumagai and Oba's point charges (Phys. Rev. B 89, 195205) in the crystal's calculated static permittivity. Bader charges are from critic2, with the smooth valence density summed in the whole density's basins, so they can differ from all-electron ones. The warm-ups start from neutral atoms' density, which in a charged cell draws a harmless warning from VASP's mixer (BRMIX).", "definitions": "A positive shift is to a higher binding energy. It's that between two peaks of one sample, with one Fermi level, in the limit of few defects. A defect that moves the Fermi level also moves all the peaks together, which isn't counted. A charged defect's own potential is counted, with no screening by free carriers or by a nearby defect of the other sign. The initial-state part is from the Kohn–Sham core level in the ground state, and the screening part is the rest, which is negative where the electrons screen the hole better than at the reference. The final state is the one that an SCF with a closed shell reached, and there are no satellites, widths or intensities. Few atoms lie beside a dilute defect, so a shift doesn't show that its peak could be seen. A small v is a vacancy.", "lab_check": "This method missed its lab check, whose mark was a mean miss of 25%. On 36 shifts of a host's atom with one or two known bonds changed, r²SCAN's mean miss was 0.63 eV, or 56% of the measured shifts' mean size (59% in HSE06 and 52% in PBEsol). Of the 34 that were measured at 0.3 eV or more, it gave 33 the right sign and 1 almost no shift, but it gave the smaller shift of Si–H in silicon the wrong sign. All are lines of O, C, Si, Ge or As, so no metal's line was checked, and none was measured at a lone defect in a bulk crystal. They are of the same bond at a surface, at an interface or in a film, where its strain, screening and charge differ. Our shift was too large in 13 of the 14 where our defect was charged (mostly O–H), and too small in 15 of the 22 where it was neutral. On 6 shifts between two forms of a guest, mostly in heavily doped or implanted samples, r²SCAN's mean miss was 2.55 eV (89%), with every sign right. Most of that miss is from two shifts in SiO₂ between forms of opposite charge, which it made about 2.5 times too large.", "known_error": "In our tests in r²SCAN, a cell about twice as large moved 35 shifts at 16 charged defects by a mean 0.02 eV (1.5% of their mean size) and at most 0.08, and 12 shifts at 6 neutral ones by a mean 0.04 eV (6%) and at most 0.15, at a deep defect in silicon. A cutoff of 600 eV with harder PAW files for the light elements moved 20 shifts by a mean 0.01 eV (0.7%). Like atoms' core levels in the perfect cells differ by up to 0.04 eV, and mostly by under 0.01, so a shift of under 0.1 eV means little. Searching 61 defects again, with three times the random moves, found a lower state at 7 of their 183 stable charges (4%).", "lines": [{"line": "C 1s", "atom": "C1", "which": "the defect's own C", "neighbours_in_r²SCAN": "1 C at 1.37 Å and 4 Zr at 2.16 to 2.52 Å", "Bader_charge_in_r²SCAN_e": -1.12, "against": "the line of C_i(+4) in the same crystal", "note": "With the hole in the reference the lowest empty level lies only 0.03 eV in r²SCAN and 0.03 eV in PBEsol above the highest filled one, at this k-point. So some charge may have fallen towards that hole, or another final state may lie close by, and this shift is less sure.", "shift_eV": {"r²SCAN": -9.33, "HSE06": -9.74, "PBEsol": -8.57}, "agreement_between_methods": "The three methods agree on the sign. They span 1.17 eV, or 13% of their mean size.", "parts_in_r²SCAN_eV": {"initial_state": -8.03, "screening": -1.3}, "alignment_and_images_included_in_r²SCAN_eV": -0.69, "reference_sites_in_r²SCAN": [{"neighbours": "3 O at 1.28 to 1.29 Å and 3 Zr at 2.48 to 2.87 Å", "Bader_charge_e": 2.27}]}, {"line": "C 1s", "atom": "C2", "which": "the defect's own C", "neighbours_in_r²SCAN": "1 C at 1.37 Å and 3 Zr at 2.19 to 2.42 Å", "Bader_charge_in_r²SCAN_e": -0.92, "against": "the line of C_i(+4) in the same crystal", "note": "With the hole in the reference the lowest empty level lies only 0.03 eV in r²SCAN and 0.03 eV in PBEsol above the highest filled one, at this k-point. So some charge may have fallen towards that hole, or another final state may lie close by, and this shift is less sure.", "shift_eV": {"r²SCAN": -9.1, "HSE06": -9.46, "PBEsol": -8.39}, "agreement_between_methods": "The three methods agree on the sign. They span 1.07 eV, or 12% of their mean size.", "parts_in_r²SCAN_eV": {"initial_state": -7.74, "screening": -1.36}, "alignment_and_images_included_in_r²SCAN_eV": -0.69, "reference_sites_in_r²SCAN": [{"neighbours": "3 O at 1.28 to 1.29 Å and 3 Zr at 2.48 to 2.87 Å", "Bader_charge_e": 2.27}]}, {"line": "Zr 3d", "atom": "Zr3", "which": "the Zr whose bonds the defect changes most, or one of several such, which is on or near a site of its own, 2.2 Å from the nearest part of the defect", "neighbours_in_r²SCAN": "5 O at 2.03 to 2.45 Å and 2 C at 2.16 to 2.21 Å", "Bader_charge_in_r²SCAN_e": 2.42, "against": "the line of Zr in the perfect crystal", "shift_eV": {"r²SCAN": -1.51, "HSE06": -1.63, "PBEsol": -1.35}, "agreement_between_methods": "The three methods agree on the sign. They span 0.28 eV, or 19% of their mean size.", "parts_in_r²SCAN_eV": {"initial_state": -1.13, "screening": -0.38}, "alignment_and_images_included_in_r²SCAN_eV": 0.02, "reference_sites_in_r²SCAN": [{"neighbours": "7 O at 2.05 to 2.27 Å", "Bader_charge_e": 2.66}]}], "structure_in_r²SCAN": {"shape": "One C lies 0.70 Å from a 4-fold site of O, with 1 C at 1.37 Å, 4 Zr at 2.16 to 2.52 Å and 3 O at 2.69 to 2.79 Å. One C lies 0.50 Å from a 3-fold site of O, with 1 C at 1.37 Å, 3 Zr at 2.19 to 2.42 Å and 2 O at 2.79 to 2.81 Å. Those two atoms are 1.37 Å apart. The site of O that holds C is of kind 1 of 2, which has 4 Zr at 2.15 to 2.27 Å in the perfect crystal. The site of O that holds C is of kind 2 of 2, which has 3 Zr at 2.05 to 2.16 Å in the perfect crystal.", "largest_force_eV_per_Å": 0.03, "triplet_above_the_closed_shell_at_this_structure_and_k_point_eV": 1.09, "nearest_and_most_shifted_atoms": {"columns": "atom, x, y and z (Å from the defect's middle), Bader charge (e), and initial-state shift (eV; C 1s, O 1s and Zr 3d) from its own site in the perfect crystal, or for one of the defect's own atoms from its reference", "rows": ["C1 0.588 0.204 0.291 -1.12 -8.03", "C2 -0.588 -0.204 -0.291 -0.92 -7.74", "Zr3 -0.444 -0.998 1.762 +2.42 -1.13", "Zr4 0.199 1.517 -1.388 +2.44 -1.08", "Zr5 -2.717 -1.296 -0.675 +2.60 +0.15", "Zr6 2.297 -1.316 -0.746 +2.62 +0.16", "Zr7 1.846 1.724 1.857 +2.62 +0.32", "O8 0.813 2.880 0.206 -1.36 -0.03", "O9 0.798 -2.543 0.317 -1.35 -0.20", "O10 1.759 0.209 -2.241 -1.36 -0.14", "O11 -2.138 -2.006 1.213 -1.30 +0.09", "O12 -1.600 0.582 2.314 -1.30 -0.06", "O13 0.817 0.181 3.197 -1.36 +0.02", "O14 -1.555 -2.765 -1.426 -1.29 +0.12", "O15 -1.637 2.420 -1.481 -1.31 +0.04", "O16 -0.618 0.719 -3.217 -1.31 -0.04", "O17 1.323 2.967 -2.472 -1.36 +0.16"]}, "references": {"C_i(+4)": "One C lies between the sites, with 3 O at 1.28 to 1.29 Å and 3 Zr at 2.48 to 2.87 Å."}, "primitive_cell_Å": ["5.1534 0.0000 -0.0098", "0.0000 5.2249 0.0000", "-0.8617 0.0000 5.2606"], "supercell_matrix": [[-1, -2, -1], [1, -2, 1], [-2, 1, 1]], "nearest_image_Å": 12.5}, "run_times": ["r²SCAN relaxation in VASP, with core levels and a triplet's single point, 2 runs (144 to 145 atoms): 816 to 1,510 s each on 16 vCPUs (AMD EPYC).", "r²SCAN relaxation of the perfect cell in VASP, with core levels and Bader charges (144 atoms): 405 s on 16 vCPUs (AMD EPYC).", "r²SCAN single point in VASP, and its Bader charges in critic2, 3 runs (144 to 145 atoms): 249 to 344 s each on 16 vCPUs (AMD EPYC).", "r²SCAN single points without a core hole and with each, in VASP, from a semilocal warm-up, 4 runs (144 to 145 atoms): 530 to 807 s each on 16 vCPUs (AMD EPYC, Intel Xeon).", "HSE06 single point without a core hole, in VASP, from a semilocal warm-up, 3 runs (144 to 145 atoms): 1,124 to 1,571 s each on 16 vCPUs (AMD EPYC, Intel Xeon).", "HSE06 single point with a core hole, in VASP, from a semilocal warm-up, 7 runs (144 to 145 atoms): 1,071 to 1,860 s each on 16 vCPUs (AMD EPYC, Intel Xeon).", "PBEsol single points without a core hole and with each, in VASP, from a semilocal warm-up, 4 runs (144 to 145 atoms): 239 to 523 s each on 16 vCPUs (AMD EPYC).", "PBEsol single point without a core hole, in VASP, from a semilocal warm-up (144 atoms): 140 s on 16 vCPUs (AMD EPYC)."]}